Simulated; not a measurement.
{"formula": "Mn6GaGe", "space_group": "P-6m2", "property": "a calculation that gave no result", "of": {"calculation": "magnetocrystalline anisotropy", "settings": {"functional": "r2SCAN", "self-consistent": false}}, "method": {"name": "magnetocrystalline anisotropy, for the crystal as relaxed in r²SCAN", "program": "dft"}, "notes": ["The remaining notes are on the crystal's structure and ground state.", "r²SCAN can give a metal moments that are too large, or that the real one lacks, and can choose the wrong order.", "r²SCAN's large moments on Mn made several metals' volumes over 5% too large in our tests."], "caution": "The crystal's structure or ground state is in some doubt; see the notes after the results.", "structure": {"cell": {"a": 5.385, "c": 4.401}, "sites": [["Mn", "3j", 0.5006, 0.4994, 0], ["Mn", "3k", 0.8337, 0.1663, 0.5], ["Ga", "1a", 0, 0, 0], ["Ge", "1d", "1/3", "2/3", 0.5]], "relaxed_in": "r²SCAN", "starting_structure": "a calculated one from the Materials Project"}, "ground_state": {"method": "r²SCAN", "program": "dft", "energy_above_hull_meV_per_atom": 31, "magnetic_order": "ferrimagnetic"}, "notes_on_the_results": {"notes": ["The anisotropy is not settled, since the spins' response to spin–orbit coupling comes out unstable. An unstable response may be the method's fault, or the calculated collinear order may be no minimum.", "The remaining notes are on the crystal's structure and ground state.", "A non-collinear magnetic order, of which none was calculated, is likely to be lower.", "In its magnetic order, a distortion strains the crystal by up to 0.5% and shifts atoms by up to 0.09 Å, which is averaged out in the structure that is given."]}, "run_times": {"this_calculation": ["r²SCAN single point with force-theorem magnetic anisotropy, stopped by an error, 3 runs (8 atoms, 441 k-points, spin-polarised): 56 to 99 s each on 16 vCPUs (AMD EPYC), summing to 3.9 min."]}}